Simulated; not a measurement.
{"formula": "La2RuAu", "space_group": "P4/mmm", "property": "Mössbauer parameters", "of": {"nucleus": "197Au"}, "method": {"name": "r²SCAN", "program": "dft", "known_error": "Those of linear gold(I) were 11 to 38% too small, and those of square-planar gold(III) up to 1.9 mm/s off, most of all where the measured one is near zero."}, "notes": ["Spin–orbit coupling is left out, which can move the gradients at and beside Au. In our tests it moved some heavy elements' by next to nothing, and Bi's in Bi₂Se₃ by over half.", "The line was fitted to shifts from −1.47 to +2.45 mm/s, so one outside that range may be further off."], "caution": "Some of these results are doubtful; see the notes after them.", "values": {"sites": {"Au": {"isomer_shift_mm_per_s": null, "quadrupole_splitting_mm_per_s": -0.01}}}, "structure": {"cell": {"a": 3.565, "c": 7.723}, "sites": [["La", "2g", 0, 0, 0.2291], ["Ru", "1c", 0.5, 0.5, 0], ["Au", "1d", 0.5, 0.5, 0.5]], "relaxed_in": "r²SCAN", "starting_structure": "a calculated one from the Alexandria database"}, "ground_state": {"method": "r²SCAN", "program": "dft", "energy_above_hull_meV_per_atom": 64, "magnetic_order": "none"}, "notes_on_the_results": {"notes": ["The parameters are for atoms at rest. Velocities are for the γ ray of 77.3 keV. The splitting has the sign of eQVzz, for the ground level's tabulated quadrupole moment Q of +547 mb (Stone, IAEA, INDC(NDS)-0833, 2021).", "At Au the isomer shift comes out as +7.19 mm/s.", "At Au, a coarser mesh of k-points changes the quadrupole splitting by 0.01 mm/s.", "So its gradient, in 10²¹ V/m², isn't given as a value: Vzz = −0.111 along c and η = 0.", "By Löwdin's projections in the DFT code, Au's d orbitals hold 9.64 electrons, and dxy + dx²−y² − (dxz + dyz)/2 − dz² is +0.01, with z along the axis of Vzz. These counts move charge from anions to cations, so they compare only between sites with like neighbours, and to about 0.03 electron. A positive imbalance makes Vzz more positive, but uneven p orbitals, which aren't counted, often outweigh it.", "The isomer shift is against a source in Pt, from the density at the nucleus by a straight line that is fitted to the measured shifts of 12 sites. It misses those by nearly a fifth of their range, so the shift isn't given as a value.", "The remaining notes are on the crystal's structure and ground state.", "Another structure of this formula, one from OQMD in space group Amm2, lies 60 meV per atom below the crystal."]}, "run_times": {"this_property": ["r²SCAN single point with electric field gradients (4 atoms, 9,680 k-points): 62 s on 4 vCPUs (Intel Xeon).", "r²SCAN single point with electric field gradients on a coarser k-mesh as a check (4 atoms, 4,046 k-points): 34 s on 4 vCPUs (Intel Xeon).", "r²SCAN single point (4 atoms, 2,028 k-points): 32 s on 4 vCPUs (Intel Xeon).", "Together these used 8.5 vCPU-minutes."]}}